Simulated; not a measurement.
{"formula": "La3Ta2N5Se2", "space_group": "I4/mmm", "property": "band gap under pressure", "method": {"name": "r²SCAN, from cells of slightly less and more volume with the shape and atoms relaxed, at 0 K", "program": "dft", "known_error": "In our tests of r²SCAN on nine mostly stiff crystals without moments, the gap's dE/d ln V was on average 1.0 eV from the measured one and its dE/dP 7 meV per GPa, though a soft crystal's error per GPa can be many times that."}, "notes": ["The slopes leave out spin–orbit coupling, which can change them.", "The remaining notes are on the crystal's structure and ground state.", "With spin–orbit coupling a gap in r²SCAN is usually too narrow, so it needn't be nearer the real one than the gap without."], "caution": "The crystal's structure or ground state is in some doubt; see the notes after the results.", "values": {"gap_slope_with_pressure_meV_per_GPa": -16.0, "gap_slope_with_log_volume_eV": 1.82, "least_direct_gap_slope_with_log_volume_eV": 1.82, "hydrostatic_bulk_modulus_GPa": 114}, "structure": {"cell": {"a": 4.118, "c": 23.997}, "sites": [["La", "2a", 0, 0, 0], ["La", "4e", 0, 0, 0.1604], ["Ta", "4e", 0, 0, 0.4189], ["N", "2b", 0, 0, 0.5], ["N", "8g", 0, 0.5, 0.0886], ["Se", "4e", 0, 0, 0.2983]], "relaxed_in": "r²SCAN", "starting_structure": "a calculated one from the Alexandria database"}, "ground_state": {"method": "r²SCAN", "program": "dft", "energy_above_hull_meV_per_atom": 0, "band_gap_eV": 0.48, "band_gap_with_spin_orbit_eV": 0.33, "magnetic_order": "none"}, "notes_on_the_results": {"notes": ["With 2% less and more volume (steps of 0.02 in ln V), and the shape and atoms relaxed, the pressure changes by +2.56 and −2.00 GPa, which is a bulk modulus of 114 GPa. Each 1% of volume changes a by 0.18% and c by 0.64%.", "The r²SCAN gap changes by −39 meV when squeezed and by +34 meV when stretched, so dE/d ln V is 1.82 eV and dE/dP is −16.0 meV per GPa.", "The gap stays direct, so the least direct gap has nearly the same slope.", "The remaining notes are on the crystal's structure and ground state.", "In r²SCAN, a gap as narrow as this crystal's is often half the real one, or less."]}, "run_times": {"this_property": ["r²SCAN relaxation in a fixed cell, 7 runs (12 atoms, 243 k-points): from 10 s (4 steps) to 25 s (6 steps) on 16 vCPUs (AMD EPYC), summing to 1.8 min.", "r²SCAN single point with band energies, 3 runs (12 atoms, 128 k-points, bands at 26 k-points): 17 s each on 4 vCPUs (AMD EPYC), summing to 51 s.", "Together these used 32 vCPU-minutes."]}}